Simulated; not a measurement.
{"formula": "HfRu", "space_group": "Pm-3m", "property": "plasma frequency and Fermi velocity", "method": {"name": "r²SCAN", "program": "The DFT code and BoltzTraP2 26.3.1", "known_error": "In our tests on 28 metals, its plasma frequencies missed the measured ones by 13% in the median and were mostly too high, most of all in the magnets Fe and FeSn, at 1.7 and 2.6 times the measured."}, "notes": ["BoltzTraP2 interpolated the bands from 231 irreducible k-points. The sums over the Fermi surface are at 300 K, without spin–orbit coupling. The plasma frequency is Drude's, unscreened. All electrons are taken to have one mean free path λ, which isn't calculated. Correlations that make electrons heavier are left out."], "structure": {"cell": {"a": 3.231}, "sites": [["Hf", "1a", 0, 0, 0], ["Ru", "1b", 0.5, 0.5, 0.5]], "relaxed_in": "r²SCAN", "starting_structure": "a measured one from the Crystallography Open Database"}, "values": {"plasma_frequency_eV": 4.26, "rms_fermi_velocity_1e5_m_per_s": 8.34, "resistivity_times_mean_free_path_1e-16_ohm_m2": 23.0}, "ground_state": {"method": "r²SCAN", "program": "dft", "energy_above_hull_meV_per_atom": 0, "magnetic_order": "none"}, "run_times": {"this_property": ["r²SCAN single point with band energies, 3 runs (2 atoms, 1,372 k-points): from 4 s (bands at 91 k-points) to 6 s (bands at 231 k-points) on 4 vCPUs (Intel Xeon), summing to 15 s.", "BoltzTraP2, band interpolation and Boltzmann transport, 2 runs (2 atoms, 4 bands): 5 s (91 irreducible k-points) and 5 s (231 irreducible k-points) on 4 vCPUs (AMD EPYC).", "Together these used 1.7 vCPU-minutes."]}}